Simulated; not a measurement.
{"material": "amorphous SiO₂/largely crystalline HfO₂ with an oxide layer of Ti, at 10.9×10¹⁴ cations/cm²", "family": "thinner and thicker dipole layers between amorphous silica and largely crystalline hafnia", "design": {"dopant": "Ti", "codopant": null, "share": 50, "cations": 12}, "added_cations_1e14_per_cm2": {"Ti": 10.88}, "method": "Learned potentials made this structure. NEP89 quenched the two films, and PET-MAD relaxed them, and then, with every mass set to 25 u, melted the middle of the stack at 5000 K, held it at 3200 K for 4.5 ps, cooled it to 1400 K in 9 ps and then to 100 K, and relaxed it. r²SCAN at 500 eV (PAW, Γ point, dipole correction) then relaxed it for up to 12 steps, towards 0.12 eV/Å. Atoms tagged 0 stayed where the potentials put them, and those tagged 2 moved as one body. The undoped stacks' and crystalline oxides' values were calculated beforehand in the DFT code, with the same PAW files. A threshold shift is the vacuum step of a blank, which is the same stack with a layer of HfO₂, less this stack's. The blank's layer has as many cations as this one. What HSE06 adds to the blank is taken from a blank with eight. No cell was tested for whether bonds still join the silica to the hafnia.", "check_against_measurements": "At this dose the method failed its check. With La, Al and Y, mean shifts from the blank were 0.37 V off, where predicting no shift gives 0.29, though the three came out in the measured order. From the stack with no layer, which wasn't the check's zero, they were 0.20 V off. The measured values were interpolated or scaled from other doses, and the other elements and quantities are unchecked at this one. Measured with Ti alone, in other stacks: about +0.25 V for 1 nm of its oxide (Maeng et al., Applied Physics Letters 96, 082905, 2010).", "limits": "There is no silicon channel, gate metal or fixed charge, and the layer was put at the interface by hand. The potentials have no explicit long-range electrostatics. PET-MAD's energies favour large dipoles more than r²SCAN's do, so it probably exaggerates differences between layers. The slab's free faces can set its gap. The melt's height is fixed by an assumed volume for each oxide, which the added thickness mostly repeats.", "note": "This is one small glass. Its step scatters from glass to glass by 0.6 to 1.2 V, depending on the layer, so only the mean of many is a prediction. A state's shares are as the DFT code divides it among the atoms, and another division would give other shares.", "zero_of_the_shifts": "The blank only adds HfO₂ to HfO₂, which should shift nothing, yet its vacuum step lies 0.41 ± 0.05 V from that of the stack with no layer, for an unknown cause. So the zero of these shifts is unsure by about that much, and those from the blank were mostly more negative than the measured ones. This layer's mean shift is negative from the blank and positive from the stack with no layer, so the calculation doesn't show which way it moves a threshold.", "threshold_shift_of_all_cells_V": {"mean": -0.198, "standard_error": 0.073, "cells": 126, "mean_from_the_stack_with_no_layer": 0.211}, "r2SCAN": {"vacuum_step_hafnia_less_silica_eV": -1.266, "slab_gap_eV": 3.182, "highest_filled_state_shares": {"O": 0.92, "Si": 0.01, "Hf": 0.01, "Ti": 0.06}, "lowest_empty_state_shares": {"O": 0.21, "Si": 0.0, "Hf": 0.01, "Ti": 0.77}, "threshold_shift_V": -0.563, "largest_force_left_eV_per_angstrom": 0.118, "dopants": {"Ti": {"effective_coordination_number": 4.57, "oxygen_bond_angstrom": 1.887, "share_of_its_oxygens_on_Si": 0.29, "share_of_its_oxygens_on_Hf": 0.32}}, "Si_O_Si_bridges": 43, "oxygens_on_one_Si": 10, "O_O_bonds": 0}, "structure_from_the_learned_potentials": {"cell_angstrom": [10.5, 10.5, 30.0], "elements": "O Si O O O O Si O O O Si O O O Si O O Si O Si O Si O O O Si O Si Si O Si Si O O O O Si O O O O O Si O O O O O Si Si Si Si O O O O O O O O Si O O Si Si Si O O Si O Si O O Hf O Hf Hf Hf Hf O Hf O Hf Hf O O Hf O Hf O Hf O Hf O O Hf O O O Hf O Hf O O O O O O O O O O Hf O O O O O O O O O O O Hf Hf Hf O Hf O O Hf O O O O Hf O Hf O Hf O O O O O O O Ti O O O Ti O O Ti O O O Ti Ti O O O Ti Ti Ti O O O O Ti O O Ti O O Ti O Ti", "tags": "010100001001101001000101011101000010001111011110110101011011111010010011112211221221121212112222111112212221122121222111122212211112121112222121111111111111111111111111111111111111", "positions_angstrom": [[2.121, 7.28, 5.117], [6.822, 8.241, 9.704], [10.264, 1.556, 7.852], [4.524, 5.507, 17.365], [2.691, 8.242, 7.606], [8.355, 8.876, 6.671], [4.831, 10.38, 6.0], [0.05, 10.174, 5.891], [4.188, 0.964, 13.537], [6.27, 8.581, 8.239], [0.687, 0.964, 6.628], [2.54, 8.11, 12.154], [3.389, 0.756, 9.807], [10.127, 7.461, 5.488], [1.462, 5.412, 16.168], [0.096, 8.623, 7.904], [5.405, 4.219, 6.266], [5.597, 5.382, 10.014], [1.073, 3.748, 7.456], [0.381, 2.865, 8.611], [3.674, 9.359, 5.422], [9.559, 4.411, 10.982], [3.021, 3.514, 5.594], [9.054, 5.919, 10.742], [0.8, 4.905, 5.133], [2.811, 1.813, 13.393], [5.794, 4.166, 12.751], [3.728, 7.453, 13.059], [0.868, 6.426, 5.7], [4.26, 5.061, 10.895], [1.425, 3.586, 5.881], [3.498, 0.993, 8.223], [4.831, 1.484, 5.526], [4.603, 10.494, 7.593], [8.448, 8.219, 9.831], [6.742, 6.724, 6.509], [9.913, 8.779, 6.441], [4.023, 2.496, 7.825], [1.289, 9.907, 10.518], [3.27, 3.318, 12.898], [6.423, 7.737, 16.276], [8.375, 3.629, 11.882], [6.857, 8.356, 6.753], [1.521, 7.383, 9.788], [2.54, 6.671, 16.234], [1.294, 2.152, 9.769], [6.515, 4.062, 10.223], [1.055, 6.288, 7.319], [4.144, 4.574, 12.447], [6.802, 3.337, 11.628], [1.317, 7.613, 8.209], [8.984, 7.466, 11.184], [0.813, 2.128, 5.478], [10.406, 8.018, 11.713], [2.126, 0.716, 7.371], [9.055, 7.859, 15.964], [7.894, 9.762, 17.556], [6.137, 9.443, 5.757], [6.33, 9.29, 10.833], [4.627, 2.139, 17.752], [1.35, 8.378, 11.075], [1.997, 1.241, 12.123], [5.864, 5.837, 15.03], [5.452, 5.758, 6.88], [6.494, 8.597, 12.315], [3.242, 7.932, 6.088], [4.287, 6.706, 6.273], [6.348, 6.779, 10.277], [4.372, 2.923, 6.282], [5.309, 5.519, 8.486], [1.949, 0.896, 10.569], [7.885, 7.736, 12.365], [6.099, 1.356, 19.717], [7.745, 5.834, 19.582], [2.561, 3.45, 22.862], [4.311, 4.864, 23.348], [4.439, 5.739, 19.52], [9.596, 3.115, 20.816], [4.311, 10.111, 23.362], [6.066, 5.976, 23.068], [6.022, 8.421, 20.727], [9.56, 3.446, 22.866], [0.811, 4.862, 23.348], [2.527, 8.415, 20.795], [5.744, 0.233, 16.181], [2.561, 0.724, 23.066], [9.542, 8.42, 20.773], [4.31, 8.737, 24.833], [0.803, 0.59, 19.406], [7.807, 3.489, 24.821], [4.251, 0.642, 19.547], [7.254, 3.659, 16.309], [9.562, 2.195, 24.45], [2.56, 8.698, 22.878], [4.308, 3.492, 24.819], [0.812, 10.11, 23.362], [9.697, 9.712, 19.223], [0.852, 4.579, 21.059], [7.935, 2.036, 21.028], [0.634, 5.841, 19.44], [3.541, 5.833, 13.234], [7.813, 4.862, 23.351], [0.811, 6.296, 24.879], [7.76, 9.815, 21.069], [4.312, 1.053, 24.878], [6.058, 3.452, 22.864], [6.059, 8.699, 22.878], [2.96, 4.266, 19.021], [3.9, 7.989, 14.558], [0.812, 1.052, 24.88], [0.814, 3.49, 24.819], [0.823, 7.312, 20.956], [2.562, 7.443, 24.457], [4.286, 4.602, 21.224], [7.817, 6.296, 24.882], [9.561, 0.719, 23.07], [6.063, 0.724, 23.068], [0.882, 9.848, 21.179], [0.195, 4.448, 12.114], [5.685, 9.578, 19.006], [0.534, 0.597, 17.294], [9.562, 5.974, 23.064], [9.559, 8.695, 22.877], [4.311, 6.297, 24.877], [6.119, 3.054, 20.835], [7.81, 10.109, 23.364], [6.062, 2.2, 24.449], [9.488, 6.95, 19.33], [2.566, 3.152, 20.717], [7.842, 4.591, 21.251], [9.604, 1.794, 19.17], [2.562, 2.2, 24.447], [4.258, 9.851, 21.189], [2.56, 5.976, 23.063], [6.118, 4.397, 19.337], [4.24, 2.072, 21.038], [7.963, 0.586, 19.383], [7.812, 1.051, 24.883], [9.563, 7.442, 24.457], [0.812, 8.737, 24.833], [6.063, 7.445, 24.459], [4.269, 7.303, 20.914], [7.807, 8.736, 24.835], [4.208, 8.437, 17.116], [0.592, 5.334, 14.816], [0.818, 2.031, 20.98], [2.559, 9.563, 19.063], [1.92, 1.615, 14.72], [9.684, 9.482, 16.78], [2.308, 4.012, 16.255], [7.753, 7.321, 21.047], [2.494, 6.924, 19.087], [7.893, 6.527, 15.897], [2.519, 1.655, 19.226], [6.572, 9.74, 13.432], [6.061, 2.025, 16.531], [9.382, 4.359, 19.206], [9.719, 0.025, 15.305], [7.534, 1.895, 17.748], [4.568, 6.964, 15.946], [9.935, 4.319, 13.837], [0.804, 8.558, 17.142], [6.41, 1.799, 11.769], [5.186, 7.666, 12.421], [2.413, 8.111, 17.608], [3.81, 3.794, 17.187], [6.495, 4.172, 14.754], [8.096, 5.613, 17.436], [10.028, 2.992, 16.678], [9.995, 2.644, 14.237], [4.91, 3.43, 15.651], [8.669, 3.456, 17.585], [0.599, 5.572, 17.495], [6.692, 2.111, 14.494], [0.286, 1.505, 15.633], [8.275, 5.14, 14.466], [9.851, 3.754, 9.52], [5.971, 0.947, 13.361], [6.09, 6.977, 19.206], [6.117, 9.303, 17.192]]}, "structure_after_r2SCAN": {"cell_angstrom": [10.5, 10.5, 30.0], "elements": "O Si O O O O Si O O O Si O O O Si O O Si O Si O Si O O O Si O Si Si O Si Si O O O O Si O O O O O Si O O O O O Si Si Si Si O O O O O O O O Si O O Si Si Si O O Si O Si O O Hf O Hf Hf Hf Hf O Hf O Hf Hf O O Hf O Hf O Hf O Hf O O Hf O O O Hf O Hf O O O O O O O O O O Hf O O O O O O O O O O O Hf Hf Hf O Hf O O Hf O O O O Hf O Hf O Hf O O O O O O O Ti O O O Ti O O Ti O O O Ti Ti O O O Ti Ti Ti O O O O Ti O O Ti O O Ti O Ti", "tags": "010100001001101001000101011101000010001111011110110101011011111010010011112211221221121212112222111112212221122121222111122212211112121112222121111111111111111111111111111111111111", "positions_angstrom": [[2.121, 7.28, 5.117], [6.87, 8.328, 9.697], [10.264, 1.556, 7.852], [4.812, 6.098, 17.404], [2.691, 8.242, 7.606], [8.355, 8.876, 6.671], [4.831, 10.38, 6.0], [0.05, 10.174, 5.891], [4.33, 1.225, 13.73], [6.27, 8.581, 8.239], [0.687, 0.964, 6.628], [2.578, 8.185, 12.194], [3.413, 0.767, 9.805], [10.127, 7.461, 5.488], [1.755, 5.947, 16.253], [0.096, 8.623, 7.904], [5.405, 4.219, 6.266], [5.628, 5.483, 10.019], [1.073, 3.748, 7.456], [0.381, 2.865, 8.611], [3.674, 9.359, 5.422], [9.613, 4.513, 11.011], [3.021, 3.514, 5.594], [9.026, 5.992, 10.745], [0.8, 4.905, 5.133], [2.963, 2.046, 13.424], [5.956, 4.474, 12.795], [3.843, 7.683, 13.091], [0.868, 6.426, 5.7], [4.311, 5.242, 10.952], [1.425, 3.586, 5.881], [3.498, 0.993, 8.223], [4.831, 1.484, 5.526], [4.603, 10.494, 7.593], [8.498, 8.277, 9.798], [6.742, 6.724, 6.509], [9.913, 8.779, 6.441], [4.023, 2.496, 7.825], [1.314, 9.997, 10.646], [3.425, 3.541, 12.934], [6.657, 8.292, 16.304], [8.453, 3.699, 11.881], [6.857, 8.356, 6.753], [1.548, 7.468, 9.799], [2.775, 7.241, 16.365], [1.303, 2.157, 9.776], [6.53, 4.158, 10.268], [1.055, 6.288, 7.319], [4.291, 4.81, 12.518], [6.865, 3.501, 11.696], [1.317, 7.613, 8.209], [9.009, 7.549, 11.172], [0.813, 2.128, 5.478], [10.443, 8.043, 11.726], [2.126, 0.716, 7.371], [9.295, 8.409, 16.035], [8.126, 10.253, 17.696], [6.137, 9.443, 5.757], [6.446, 9.463, 10.769], [4.903, 2.644, 17.764], [1.388, 8.44, 11.11], [2.216, 1.397, 12.146], [6.172, 6.348, 15.067], [5.452, 5.758, 6.88], [6.583, 8.858, 12.286], [3.242, 7.932, 6.088], [4.287, 6.706, 6.273], [6.363, 6.884, 10.271], [4.372, 2.923, 6.282], [5.309, 5.519, 8.486], [2.014, 0.966, 10.62], [7.922, 7.912, 12.34], [6.343, 2.03, 19.809], [7.962, 6.477, 19.616], [2.8, 4.137, 22.93], [4.55, 5.552, 23.416], [4.67, 6.389, 19.576], [9.832, 3.79, 20.885], [4.55, 10.799, 23.43], [6.305, 6.664, 23.136], [6.24, 9.08, 20.792], [9.799, 4.134, 22.934], [1.05, 5.549, 23.416], [2.765, 9.077, 20.869], [6.068, 0.731, 16.132], [2.8, 1.412, 23.134], [9.748, 9.057, 20.849], [4.549, 9.425, 24.901], [1.04, 1.24, 19.487], [8.046, 4.176, 24.889], [4.502, 1.304, 19.606], [7.614, 4.136, 16.288], [9.801, 2.883, 24.518], [2.799, 9.386, 22.946], [4.547, 4.18, 24.887], [1.051, 10.797, 23.43], [9.92, 10.372, 19.336], [1.096, 5.262, 21.093], [8.186, 2.692, 21.105], [0.83, 6.511, 19.477], [3.747, 6.066, 13.347], [8.052, 5.549, 23.42], [1.05, 6.984, 24.947], [7.976, 10.468, 21.155], [4.551, 1.74, 24.946], [6.297, 4.139, 22.932], [6.298, 9.387, 22.946], [3.304, 4.845, 19.064], [4.072, 8.318, 14.547], [1.051, 1.739, 24.948], [1.053, 4.178, 24.887], [1.042, 7.992, 20.989], [2.801, 8.13, 24.525], [4.527, 5.279, 21.292], [8.056, 6.983, 24.95], [9.8, 1.406, 23.138], [6.302, 1.412, 23.136], [1.152, 10.531, 21.249], [0.265, 4.716, 12.121], [5.906, 10.236, 19.059], [0.769, 1.128, 17.38], [9.802, 6.662, 23.132], [9.798, 9.383, 22.945], [4.55, 6.985, 24.945], [6.354, 3.719, 20.918], [8.049, 10.797, 23.432], [6.301, 2.887, 24.517], [9.688, 7.612, 19.364], [2.809, 3.805, 20.782], [8.081, 5.258, 21.311], [9.827, 2.462, 19.226], [2.801, 2.888, 24.516], [4.502, 10.513, 21.259], [2.799, 6.664, 23.131], [6.35, 5.028, 19.395], [4.476, 2.735, 21.108], [8.185, 1.234, 19.485], [8.051, 1.738, 24.951], [9.802, 8.13, 24.525], [1.051, 9.425, 24.901], [6.302, 8.132, 24.527], [4.501, 7.959, 20.978], [8.046, 9.424, 24.903], [4.463, 9.014, 17.133], [0.917, 5.866, 14.872], [1.047, 2.705, 21.042], [2.821, 10.182, 19.116], [2.039, 1.965, 14.737], [9.877, 9.996, 16.922], [2.634, 4.561, 16.317], [7.97, 7.969, 21.1], [2.745, 7.526, 19.158], [8.13, 7.074, 15.923], [2.754, 2.295, 19.3], [6.718, 9.998, 13.406], [6.361, 2.563, 16.52], [9.596, 5.009, 19.257], [9.856, 0.56, 15.441], [7.787, 2.405, 17.781], [4.836, 7.49, 16.012], [10.229, 4.848, 13.921], [0.98, 9.044, 17.379], [6.388, 1.998, 11.948], [5.247, 7.963, 12.38], [2.66, 8.719, 17.694], [4.122, 4.345, 17.272], [6.806, 4.688, 14.752], [8.271, 6.2, 17.468], [10.334, 3.532, 16.799], [10.175, 3.192, 14.381], [5.24, 4.008, 15.737], [8.954, 3.963, 17.675], [0.862, 6.052, 17.569], [6.887, 2.577, 14.537], [0.462, 1.988, 15.723], [8.568, 5.666, 14.478], [9.923, 3.807, 9.562], [6.114, 1.216, 13.601], [6.312, 7.636, 19.254], [6.344, 9.85, 17.246]]}, "run_times": ["melt and quench of 2 cells with the learned potential PET-MAD, 64 runs (180 atoms): 2,387 to 5,662 s each on 4 vCPUs (AMD EPYC, Intel Xeon).", "r²SCAN relaxation, 128 runs (180 atoms): 97 to 650 s each on 16 vCPUs (AMD EPYC, Intel Xeon).", "HSE06 single point, 4 runs (180 atoms): 464 to 600 s each on 16 vCPUs (AMD EPYC)."]}